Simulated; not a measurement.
{"formula": "RbNaPb2As2", "space_group": "P3m1", "property": "relaxed structure and formation energy", "method": {"name": "r²SCAN+rVV10", "program": "our DFT code"}, "notes": ["A learned potential took the relaxation's first steps, and DFT finished it. No distortion of lower symmetry was looked for, except any that an order of spins or orbitals brings, so the crystal may be unstable against one.", "The values with spin–orbit coupling rest on a further run, with no atom moved. All the others leave it out. In our tests on six compounds, our DFT code and VASP differed by 0.01 eV per atom on average in the coupling's effect on the formation energy.", "The hull is built from a list of measured and predicted phases of these elements, in the same method. Most of those were relaxed by a learned potential and then loosely by DFT, which in a few left the potential's cell as it was.", "Without spin–orbit coupling, which lowers free atoms of Tl, Pb, Bi and Po, the cohesive energy is too high.", "A label such as Pb1 counts that element's sites, in the structure's order.", "The formation energy is relative to bcc Rb, bcc Na, fcc Pb and grey As.", "Our list of phases has no other structure of this formula, so none was compared.", "Its two gaps alone don't show whether spin–orbit coupling has inverted the bands.", "Without spin–orbit coupling, the gap in r²SCAN+rVV10 of a compound of Pb, Bi or Po can be far wider than the real one, as it is in PbTe and Bi₂Te₃.", "With spin–orbit coupling a gap in r²SCAN+rVV10 is usually too narrow, unless the bands are inverted, so it needn't be nearer the real one than the gap without."], "caution": "Some of these results are doubtful; see the notes after them.", "structure": {"cell": {"a": 4.255, "c": 11.932}, "sites": [["Rb", "1a", 0, 0, 0], ["Na", "1b", "1/3", "2/3", 0.4957], ["Pb", "1c", "2/3", "1/3", 0.3029], ["Pb", "1c", "2/3", "1/3", 0.7532], ["As", "1a", 0, 0, 0.6367], ["As", "1b", "1/3", "2/3", 0.1887]], "relaxed_in": "r²SCAN+rVV10", "before_relaxation": {"source": "a calculated one from the Open Quantum Materials Database", "space_group": "P3m1", "cell": {"a": 4.293, "c": 12.252}, "sites": [["Rb", "1a", 0, 0, 0], ["Na", "1b", "1/3", "2/3", 0.4973], ["Pb", "1c", "2/3", "1/3", 0.298], ["Pb", "1c", "2/3", "1/3", 0.7518], ["As", "1a", 0, 0, 0.6364], ["As", "1b", "1/3", "2/3", 0.1844]]}}, "values": {"formation_energy_eV_per_atom": -0.406, "energy_above_hull_meV_per_atom": 3, "cohesive_energy_eV_per_atom": 2.79, "band_gap_eV": 0.46, "gap_is_direct": false, "least_direct_gap_eV": 0.69, "density_g_per_cm3": 5.97, "volume_Å3_per_atom": 31.18, "magnetic_order": "none", "formation_energy_with_spin_orbit_eV_per_atom": -0.39, "band_gap_with_spin_orbit_eV": 0.27, "least_direct_gap_with_spin_orbit_eV": 0.36, "dimensions_of_bonding": 3, "is_polar": true, "nearest_neighbours_Å": {"Pb–As": 2.81, "Na–As": 2.98, "Rb–As": 3.33}, "neighbours": {"Rb": "3 As at 3.33 Å [RbAs₃, with angles of 79°]", "Na": "3 As at 2.98 Å and 3 Pb at 3.37 Å [1 more As at 3.66 Å]", "Pb1": "3 As at 2.81 Å and 3 Na at 3.37 Å", "Pb2": "3 As at 2.82 Å [PbAs₃ trigonal pyramid]", "As1": "3 Pb at 2.82 Å and 3 Na at 2.98 Å [AsPb₃Na₃ octahedron, angles 85 to 98°]", "As2": "3 Pb at 2.81 Å and 3 Rb at 3.33 Å [AsPb₃Rb₃ octahedron, angles 79 to 98°]"}, "shortest_distances_of_other_pairs_Å": {"Rb–Pb": 3.84}, "lowest_mixture_of_other_formulas": [{"formula": "NaPbAs", "space_group": "P6_3mc", "share_of_atoms": 0.5, "formation_energy_eV_per_atom": -0.363, "structure_is_from": "Alexandria"}, {"formula": "RbPbAs", "space_group": "P6_3mc", "share_of_atoms": 0.5, "formation_energy_eV_per_atom": -0.453, "structure_is_from": "Alexandria"}], "energy_above_that_mixture_meV_per_atom": 3}, "notes_on_the_results": {"notes": ["With a gap as narrow as this crystal's, r²SCAN+rVV10 can put the wrong valley lowest, as it does in Ge.", "Through its 3 As, Na shares edges with 3 Pb, and corners with 6 Na (Na–As–Na 91°) and 3 Pb. Through its 3 As, Pb1 shares corners with 6 Pb (Pb–As–Pb 98°). Through its 3 As, Pb2 shares edges with 3 Na, and corners with 3 Na and 6 Pb (Pb–As–Pb 98°). That count leaves out Rb.", "The strongest bonds, judged by their lengths, form a three-dimensional network only if contacts that aren't among the listed neighbours are counted too, of which the shortest is Rb–Pb at 3.84 Å.", "No moments survive from a start with parallel spins.", "The band gap is indirect, from a point near k = (0.06, 0.05, 0.01) to Γ. At their nearest, the two edges' k-points lie 0.16 Å⁻¹ apart. The least direct gap lies at a point near k = (0.05, 0, 0). Here k is in the reciprocal axes of the conventional cell."], "on_the_method": {"known_error": "On compounds with a large volume per atom in our tests, it missed measured formation enthalpies by 0.06 eV per atom and volumes by 1.7% on average. Its competing phases and elements may have used any of our builds. Put on one zero, their energies agreed within 0.13 meV per atom in nine of ten, but about one magnetic run in fifty ended in another state."}}, "run_times": {"relaxation_and_ground_state": ["The learned potential PET-MAD, first guess at the structure, which DFT may not use (6 atoms): 13 s on 4 vCPUs (Intel Xeon).", "Our DFT code, r²SCAN+rVV10 single point, 3 runs (6 atoms): from 7 s (243 k-points) to 20 s (54 k-points, spin-polarised) on 4 vCPUs, summing to 38 s.", "Our DFT code, r²SCAN+rVV10 relaxation (6 atoms, 144 k-points, 6 steps): 28 s on 4 vCPUs (Intel Xeon).", "Our DFT code, r²SCAN+rVV10 single point with band energies (6 atoms, 144 k-points, bands at 123 k-points): 9 s on 16 vCPUs (Intel Xeon).", "Our DFT code, r²SCAN+rVV10 single point with band energies, 3 runs (6 atoms, 144 k-points): from 16 s (bands at 20 k-points) to 22 s (bands at 36 k-points) on 4 vCPUs (Intel Xeon), summing to 56 s.", "Our DFT code, r²SCAN+rVV10+SOC single point with band energies, 2 runs (6 atoms, 72 k-points): 11 s (with a search for the band edges over many further k-points) and 13 s (bands at 12 k-points) on 16 vCPUs (Intel Xeon).", "Together these used 18 vCPU-minutes."]}}